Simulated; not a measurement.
{"formula": "Hf4InAsN2", "space_group": "P-6m2", "property": "Bader charges", "method": {"name": "r²SCAN, with Bader's analysis of the density", "program": "our DFT code", "known_error": "In our tests on over 100 crystals, our DFT code's and VASP's mean charges of an element differed by 0.01 e in the median, and by about 0.3 e at most, in perchlorates, where our DFT code's match a calculation with all the electrons."}, "notes": ["Sites are numbered by element in the order of the structure's list, and are given only where an element's atoms differ by 0.05 e or more.", "A Bader charge is not an oxidation state: in a salt it's usually smaller, and in an alloy it also counts how the atoms share the space.", "Our own script averages the atoms' charges, and gives any maximum of the density on a bond between two like atoms of a non-metal or metalloid to those atoms.", "Electrons between the atoms, as in an electride, count as an atom's unless the density has a maximum there.", "The values leave out spin–orbit coupling."], "values": {"mean_charges_e": {"Hf": 1.63, "In": -0.96, "As": -1.51, "N": -2.02}, "charges_of_unlike_sites_e": {"Hf1": 1.75, "Hf2": 1.51}, "mean_basin_volumes_Å3": {"Hf": 13.7, "In": 26.9, "As": 21.6, "N": 12.5}}, "structure": {"cell": {"a": 3.323, "c": 13.413}, "sites": [["Hf", "2g", 0, 0, 0.361], ["Hf", "2h", "1/3", "2/3", 0.18], ["In", "1a", 0, 0, 0], ["As", "1d", "1/3", "2/3", 0.5], ["N", "2i", "2/3", "1/3", 0.2687]], "relaxed_in": "r²SCAN", "starting_structure": "a calculated one from the Open Quantum Materials Database"}, "ground_state": {"method": "r²SCAN", "program": "our DFT code", "energy_above_hull_meV_per_atom": 79, "magnetic_order": "none"}, "run_times": {"this_property": ["Our DFT code, r²SCAN single point with Bader charges (8 atoms, 900 k-points): 44 s on 4 vCPUs (AMD EPYC)."]}}